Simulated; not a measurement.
{"formula": "Sr2CoO4", "space_group": "Cmce", "property": "band gap", "method": {"name": "HSE06, without phonons or spin–orbit coupling", "program": "dft", "known_error": "In our tests on 44 magnetic insulators of 3d metals, HSE06 missed the measured gap, mostly an edge of absorption, by 0.7 eV on average, and was usually too wide."}, "notes": ["The least direct gap is taken within one spin.", "HSE06's band edges were sought on its k-mesh, at points where the ground state's bands lie at or near their edges, and where its own levels pointed to a narrower gap. So a place that symmetry doesn't fix is usually taken from those bands, and is only rough.", "Coordinates of k are in the reciprocal axes of the conventional cell.", "The remaining notes are on the crystal's structure and ground state.", "r²SCAN+U can choose the wrong magnetic order, or give one to a crystal that really has none."], "caution": "The crystal's structure or ground state is in some doubt; see the notes after the results.", "structure": {"cell": {"a": 12.538, "b": 5.415, "c": 5.415}, "sites": [["Sr", "8d", 0.3552, 0, 0], ["Co", "4a", 0, 0, 0], ["O", "8d", 0.1585, 0, 0], ["O", "8f", 0, 0.2301, 0.2301]], "relaxed_in": "r²SCAN+U (U = 2.3 eV on Co)", "starting_structure": "a calculated one from the Alexandria database"}, "values": {"band_gap_eV": 1.75, "gap_type": "between opposite spins", "valence_top_at": "near k = (1, 0.33, 0)", "conduction_bottom_at": "Γ", "least_direct_gap_eV": 1.82, "least_direct_gap_at": "near k = (0.94, 0.37, 0)", "sizes_of_the_largest_moments_within_atomic_spheres_μB": {"Co": 2.41, "O": 0.21}}, "ground_state": {"method": "r²SCAN+U", "program": "dft", "energy_above_hull_meV_per_atom": 0, "band_gap_eV": 0.78, "magnetic_order": "ferromagnetic", "kind_of_order_is_decided_in_this_method": false}, "notes_on_the_results": {"notes": ["The valence top is in the majority spin, and the conduction bottom in the other.", "The remaining notes are on the crystal's structure and ground state.", "The crystal's relaxation began in space group P-1 with 28 atoms in the primitive cell, and ended within 0.03 Å of the higher symmetry of space group Cmce.", "The magnetic order is undecided, since the lowest states are too close to rank with confidence."]}, "run_times": {"this_property": ["HSE06 single point with band energies (14 atoms, 36 k-points, bands at 5 k-points, spin-polarised): 28 s on 16 vCPUs (AMD EPYC)."]}}